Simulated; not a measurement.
{"formula": "YBi(PO4)2", "space_group": "I-4m2", "property": "Seebeck coefficient against doping and temperature", "of": {"carriers": "electrons"}, "method": {"name": "Boltzmann equation at a constant relaxation time, on r²SCAN's bands with spin–orbit coupling", "program": "The DFT code and BoltzTraP2 26.3.1", "known_error": "In our only tests with gaps over 1 eV in r²SCAN, on three oxides and TiCoSb, whose gaps reach 2.2 eV, it fell short of all 14 measured coefficients, typically by a third."}, "notes": ["BoltzTraP2 interpolated the bands from 157 k-points that symmetry leaves distinct, and misses further points near the edges by about 1 meV.", "Each mass is that of one parabolic band with as many electrons and the same conductivity or Seebeck coefficient.", "The values without an axis are for grains of all orientations side by side.", "While one sign of carrier conducts, the coefficient depends on how the relaxation time changes with energy, and not on its length. The second set of values has scattering in proportion to the density of states, which in doped crystals missed measurements by more, nearly always falling short, and sometimes had the wrong sign.", "Doping only moves the Fermi level in the static crystal's bands, which is crude at 10²¹ per cm³. Phonon drag and polarons are left out, and whether the crystal can be so doped or so heated isn't calculated.", "The remaining notes are on the crystal's structure and ground state.", "With spin–orbit coupling a gap in r²SCAN is usually too narrow, so it needn't be nearer the real one than the gap without."], "values": {"net_doping_per_cm3": [1e+18, 1e+19, 1e+20, 1e+21], "seebeck_coefficient_microvolt_per_K": {"300 K": [-610, -413, -224, -97], "600 K": [-722, -524, -329, -154], "900 K": [-771, -573, -375, -184]}, "seebeck_coefficient_with_scattering_by_density_of_states_microvolt_per_K": {"300 K": [-547, -349, -160, -34], "600 K": [-644, -446, -252, -97], "900 K": [-710, -511, -316, -143]}, "seebeck_coefficient_by_axis_microvolt_per_K": {"a": {"300 K": [-620, -422, -233, -103], "600 K": [-732, -534, -338, -160], "900 K": [-777, -579, -381, -188]}, "c": {"300 K": [-583, -385, -195, -65], "600 K": [-682, -484, -289, -123], "900 K": [-739, -541, -344, -161]}}, "conductivity_over_relaxation_time_1e18_per_ohm_m_s": {"300 K": [0.013, 0.13, 1.3, 12], "600 K": [0.012, 0.12, 1.2, 11], "900 K": [0.011, 0.11, 1.1, 10]}, "conductivity_over_relaxation_time_by_axis_1e18_per_ohm_m_s": {"a": {"300 K": [0.015, 0.15, 1.5, 15], "600 K": [0.015, 0.15, 1.5, 14], "900 K": [0.014, 0.14, 1.4, 13]}, "c": {"300 K": [0.01, 0.1, 0.95, 5.8], "600 K": [0.0069, 0.069, 0.67, 4.9], "900 K": [0.0052, 0.052, 0.51, 4.2]}}, "fermi_level_above_the_conduction_band_bottom_eV": {"300 K": [-0.12, -0.06, 0.01, 0.13], "600 K": [-0.3, -0.18, -0.06, 0.1], "900 K": [-0.5, -0.33, -0.14, 0.06]}, "conductivity_mass_in_electron_masses": {"300 K": [2.1, 2.1, 2.1, 2.3], "600 K": [2.3, 2.3, 2.3, 2.5], "900 K": [2.6, 2.6, 2.6, 2.8]}, "seebeck_mass_in_electron_masses": {"300 K": [2.5, 2.5, 2.5, 3.5], "600 K": [2.9, 3.0, 3.0, 3.2], "900 K": [2.9, 2.9, 2.9, 2.8]}, "highest_power_factor_over_relaxation_time_1e10_W_per_m_K2_s": {"300 K": 12, "600 K": 27, "900 K": 34}, "doping_at_that_power_factor_per_cm3": {"300 K": 1e+21, "600 K": 1e+21, "900 K": 1e+21}, "seebeck_coefficient_at_that_power_factor_microvolt_per_K": {"300 K": -97, "600 K": -154, "900 K": -184}, "with_a_coefficient_of_at_least_100_microvolt_per_K": {"highest_power_factor_over_relaxation_time_1e10_W_per_m_K2_s": {"300 K": 11}, "doping_at_that_power_factor_per_cm3": {"300 K": 9e+20}, "seebeck_coefficient_at_that_power_factor_microvolt_per_K": {"300 K": -100}}, "gap_of_these_bands_eV": 4.18}, "structure": {"cell": {"a": 7.015, "c": 6.11}, "sites": [["Y", "2a", 0, 0, 0], ["Bi", "2c", 0, 0.5, 0.25], ["P", "2b", 0, 0, 0.5], ["P", "2d", 0, 0.5, 0.75], ["O", "8i", 0.1696, 0, 0.6606], ["O", "8i", 0.3247, 0, 0.0966]], "relaxed_in": "r²SCAN", "starting_structure": "a calculated one, made by putting other elements into a structure from the Materials Project or the Crystallography Open Database and relaxing it with the learned potential PET-OMat"}, "ground_state": {"method": "r²SCAN", "program": "dft", "energy_above_hull_meV_per_atom": 22, "magnetic_order": "none"}, "notes_on_the_results": {"notes": ["The bands have a gap of 4.18 eV, against a gap of 5.44 eV without spin–orbit coupling.", "Within 0.3 eV of their bottom, the conduction bands have minima at the zone-boundary point k = (0.5, 0.5, 0.5) (2 valleys, in one spin–orbit branch) and at the zone-boundary point k = (0.5, 0.5, 0.5) (2 valleys, in one spin–orbit branch, 0.10 eV higher). Here k is in the reciprocal axes of the conventional cell. Valleys with a barrier of under 15 meV between them count as one. Where the coupling parts the spins, a valley that is named for a point may lie beside it.", "The highest power factor is sought among the dopings of 10¹⁷ to 10²¹ per cm³ that give the coefficient the carriers' own sign, and leave the Fermi level within 0.5 eV of the gap. At 300, 600 and 900 K it is still rising at one of those limits. At 300 K its coefficient is under 100 μV/K in size, so the carriers' own conduction of heat would leave a poor thermoelectric.", "The remaining notes are on the crystal's structure and ground state.", "Without spin–orbit coupling, a wide gap in r²SCAN of an oxide of Bi is typically within about 10% of the measured edge of absorption."]}, "run_times": {"this_property": ["r²SCAN+SOC single point with band energies, 3 runs (12 atoms, 4×4×4 k-mesh): from 12 s (bands at 36 k-points) to 22 s (bands at 122 k-points) on 16 vCPUs, summing to 49 s.", "BoltzTraP2, band interpolation and Boltzmann transport (12 atoms, 12 bands, 157 irreducible k-points): 5 s on 4 vCPUs (AMD EPYC).", "BoltzTraP2, band interpolation and search for valleys (12 atoms, 12 bands, 157 irreducible k-points): 2 s on 4 vCPUs (AMD EPYC).", "Together these used 14 vCPU-minutes."]}}